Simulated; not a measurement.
{"formula": "YAu4Zn2", "space_group": "I4/mmm", "property": "orbital make-up of the electronic states", "method": {"name": "r²SCAN, with Löwdin's projections of the states", "program": "our DFT code", "known_error": "In our tests on 61 crystals, our DFT code and VASP agreed within 0.05 eV on a centre and 1 point on a share nine times in ten, but another choice of orbitals often changes a share by 10 to 60% of itself, and typically moves a centre by 0.1 eV, or by 0.3 for an early metal's d and 0.7 for a metal's p."}, "notes": ["Our DFT code projects the states on free atoms' orbitals, made orthogonal by Löwdin's method, and our own script averages over energy, so counts and shares are approximate.", "A shell's centre is the mean energy of the middle 80% of its filled states, over all its element's atoms, and its marks are the means around their 10% and 90% points. Its count includes its share of the bonds, so a formally empty shell has one too.", "In our tests against measurement (in arXiv:1505.05245 and arXiv:2007.11150), r²SCAN put the d states of Zn and Cd 1.6 to 3.2 eV too high.", "Energies are from the Fermi level, and states are counted down to −12 eV, or −17 for Y 4d and Zn 3d. A shell may have gaps between its marks, so its centre is a mean and needn't be a level. Weight in a distant band can pull a mark far out, and the centre too.", "Densities of states are of both spins, and are converged to about 5%, except beside narrow peaks and in dips. Those at the Fermi level are averaged over about 0.1 eV, so beside a steep edge they take in its tail.", "The d shell of Y is wide enough to take in part of the neighbours' states, so its weight in the filled states and at the Fermi level can be too high.", "These states are calculated without spin–orbit coupling, which would split Au 5d."], "caution": "Some of these results are doubtful; see the notes after them.", "structure": {"cell": {"a": 6.925, "c": 5.275}, "sites": [["Y", "2a", 0, 0, 0], ["Au", "8h", 0.2997, 0.2997, 0], ["Zn", "4d", 0, 0.5, 0.25]], "relaxed_in": "r²SCAN", "starting_structure": "a calculated one from the Alexandria database"}, "values": {"filled_shells": {"Y 4d": {"electrons_per_atom": 2.3, "centre_eV": -3.13, "lower_mark_eV": -6.8, "upper_mark_eV": -0.3}, "Au 5d": {"electrons_per_atom": 9.7, "centre_eV": -4.96, "lower_mark_eV": -6.5, "upper_mark_eV": -3.3}, "Zn 3d": {"electrons_per_atom": 10.0, "centre_eV": -7.68, "lower_mark_eV": -8.1, "upper_mark_eV": -6.8}}, "states_at_the_fermi_level_per_eV_per_atom": 0.41, "mean_states_per_eV_per_atom_in_ranges_from_the_fermi_level": {"−1.5 to 0 eV": 0.3, "−0.3 to 0 eV": 0.39, "0 to 0.3 eV": 0.38, "0 to 1.5 eV": 0.3}, "shares_at_the_fermi_level_percent": {"Y 4d": 31, "Au 5d": 9, "the rest": 59}, "states_at_the_fermi_level_per_eV_per_atom_of_its_element": {"Y 4d": 0.89, "Au 5d": 0.066, "Zn 3d": 0.006}}, "ground_state": {"method": "r²SCAN", "program": "our DFT code", "energy_above_hull_meV_per_atom": 0, "magnetic_order": "none"}, "notes_on_the_results": {"notes": ["Within 1.5 eV of the Fermi level the density of states, per eV and atom and averaged over about 0.1 eV, is highest (0.42) at −0.05 eV. Within 1.5 eV of the Fermi level it is lowest (0.23) at −0.75 eV.", "The rest of the states lies in shells that aren't named, such as most elements' outer s, or in no orbital, as between the atoms. At the Fermi level it is so large that the named shells are a poor description. Most metals' empty p shells aren't projected on, so their neighbours' counts and shares take in part of that weight."]}, "run_times": {"this_property": ["Our DFT code, r²SCAN single point with density of states (7 atoms, 9×9×9 k-mesh, 16×16×16 k-mesh for the density of states): 19 s on 16 vCPUs (AMD EPYC)."]}}